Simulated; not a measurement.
{"formula": "Sc3Au5", "space_group": "P4/mmm", "property": "relaxed structure and formation energy", "method": {"name": "r²SCAN", "program": "our DFT code", "known_error": "On alloys and other crystals with few anions or none in our tests, it missed measured formation enthalpies by 0.05 eV per atom and volumes by 1.5% on average. Its competing phases and elements may have used any of our builds. Put on one zero, their energies agreed within 0.13 meV per atom in nine of ten, but about one magnetic run in fifty ended in another state."}, "notes": ["A learned potential took the relaxation's first steps, and DFT finished it. No distortion of lower symmetry was looked for, except any that an order of spins or orbitals brings, so the crystal may be unstable against one.", "The values with spin–orbit coupling rest on a further run, with no atom moved. All the others leave it out. In our tests on six compounds, our DFT code and VASP differed by 0.01 eV per atom on average in the coupling's effect on the formation energy.", "The hull is built from a list of measured and predicted phases of these elements, in the same method. Most of those were relaxed by a learned potential and then loosely by DFT, which in a few left the potential's cell as it was.", "In our tests the cohesive energies of 22 transition metals missed by 0.4 eV per atom on average, and a compound carries its elements' errors in proportion.", "The states at the Fermi level are averaged over about 0.1 eV.", "A label such as Sc1 counts that element's sites, in the structure's order.", "The formation energy is relative to hcp Sc (ferromagnetic in r²SCAN, unlike the real metal; the moments lower that metal by about 40 meV per Sc atom) and fcc Au.", "Our list of phases has no other structure of this formula, so none was compared."], "structure": {"cell": {"a": 3.523, "c": 11.988}, "sites": [["Sc", "1a", 0, 0, 0], ["Sc", "2h", 0.5, 0.5, 0.3631], ["Au", "1b", 0, 0, 0.5], ["Au", "2g", 0, 0, 0.2493], ["Au", "2h", 0.5, 0.5, 0.1198]], "relaxed_in": "r²SCAN", "before_relaxation": {"source": "a calculated one, made by putting other elements into a structure from the Materials Project or the Crystallography Open Database and relaxing it with the learned potential PET-OMat", "space_group": "P4/mmm", "cell": {"a": 3.566, "c": 11.954}, "sites": [["Sc", "1a", 0, 0, 0], ["Sc", "2h", 0.5, 0.5, 0.3631], ["Au", "1b", 0, 0, 0.5], ["Au", "2g", 0, 0, 0.2497], ["Au", "2h", 0.5, 0.5, 0.12]]}}, "values": {"formation_energy_eV_per_atom": -0.861, "energy_above_hull_meV_per_atom": 9, "cohesive_energy_eV_per_atom": 4.51, "band_gap_eV": 0.0, "states_at_fermi_level_per_eV_per_atom": 0.45, "unenhanced_sommerfeld_coefficient_mJ_per_K2_per_mol_of_atoms": 1.05, "density_g_per_cm3": 12.5, "volume_Å3_per_atom": 18.59, "magnetic_order": "none", "formation_energy_with_spin_orbit_eV_per_atom": -0.884, "band_gap_with_spin_orbit_eV": 0.0, "states_at_fermi_level_with_spin_orbit_per_eV_per_atom": 0.44, "dimensions_of_bonding": 3, "is_polar": false, "nearest_neighbours_Å": {"Sc–Au": 2.84, "Au–Au": 2.87}, "neighbours": {"Sc1": "10 Au (8 at 2.88 and 2 at 2.99 Å) and 4 Sc at 3.52 Å", "Sc2": "9 Au (4 at 2.84, 1 at 2.92 and 4 at 2.98 Å) and 5 Sc (1 at 3.28 and 4 at 3.52 Å)", "Au1": "8 Sc at 2.98 Å and 6 Au (2 at 3.01 and 4 at 3.52 Å)", "Au2": "5 Sc (4 at 2.84 and 1 at 2.99 Å) and 5 Au (4 at 2.94 and 1 at 3.01 Å)", "Au3": "5 Au (1 at 2.87 and 4 at 2.94 Å) and 5 Sc (4 at 2.88 and 1 at 2.92 Å)"}, "lowest_mixture_of_other_formulas": [{"formula": "ScAu2", "space_group": "I4/mmm", "share_of_atoms": 0.75, "formation_energy_eV_per_atom": -0.874, "structure_is_from": "the Materials Project"}, {"formula": "ScAu", "space_group": "Cmcm", "share_of_atoms": 0.25, "formation_energy_eV_per_atom": -0.86, "structure_is_by_analogy": true}], "energy_above_that_mixture_meV_per_atom": 9}, "notes_on_the_results": {"notes": ["The ScAu in the mixture lies 5 meV per atom below a measured form, which is in space group Pm-3m (COD 1510291).", "No lower state came from starting with parallel or opposed spins."]}, "run_times": {"relaxation_and_ground_state": ["The learned potential PET-MAD, first guess at the structure, which DFT may not use (8 atoms): 17 s on 4 vCPUs (AMD EPYC).", "Our DFT code, r²SCAN single point, 12 runs: from 7 s (8 atoms, 200 k-points, light settings) to 28 s (16 atoms, 100 k-points, spin-polarised, light settings) on 4 vCPUs (AMD EPYC), summing to 3.0 min.", "Our DFT code, r²SCAN single point (16 atoms, 128 k-points, spin-polarised, light settings): 11 s on 16 vCPUs (AMD EPYC).", "Our DFT code, r²SCAN relaxation (8 atoms, 256 k-points, 4 steps): 17 s on 4 vCPUs (AMD EPYC).", "Our DFT code, r²SCAN single point with band energies (8 atoms, 288 k-points, bands at 156 k-points): 21 s on 4 vCPUs (AMD EPYC).", "Our DFT code, r²SCAN single point with density of states (8 atoms, 128 k-points, 1,024-point k-mesh for the density of states): 15 s on 4 vCPUs (AMD EPYC).", "Our DFT code, r²SCAN+SOC single point with density of states (8 atoms, 128 k-points, 1,024-point k-mesh for the density of states): 15 s on 16 vCPUs (AMD EPYC).", "Together these used 24 vCPU-minutes."]}}